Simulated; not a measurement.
{"property": "core-level binding energies and their shifts (XPS)", "surface": "bare MgO(100)", "species": "SiMe3Cl (chlorotrimethylsilane), after a reaction on the surface. It is split into C3H9Si (bonded to the surface's O) and Cl (bonded to the surface's Mg). Within the adsorbate 1 Si–Cl bond opened. Within the slab 1 Mg–O bond opened.", "structure_from": "r²SCAN+rVV10 in our DFT code relaxed it, after a search with a learned potential. That search was for the whole adsorbate and met this product on the way, so other products may lie lower, and the barrier to it wasn't calculated. In that functional it lies at -0.95 eV from the clean slab and the free adsorbate.", "series": ["Core levels of the products of the adsorption of trimethylsilyl compounds, Me3SiX, on bare MgO(100), changing the group X", "Core levels of the products of the adsorption of the methylchlorosilanes on bare MgO(100), changing the number of Cl", "Core levels of the products of the adsorption of SiMe3Cl on bare oxides, changing the oxide"], "slab": "The slab was cut from the bulk crystal, with 3 planes, of which the lowest is held. Its back is bare and relaxed. Here its cell has 48 Mg, 48 O, Si, 3 C, 9 H and Cl in all, on 1.41 nm², which makes 0.71 of the added species per nm².", "definition": "A binding energy is the energy that takes one electron out of that atom's core shell, with the other electrons relaxed and the nuclei held, as in the main line of an X-ray photoelectron spectrum (XPS). It counts from the clean face's vacuum level, with the substrate's own lines held where they are on the clean face, as spectra are aligned in practice. A measured spectrum counts from the sample's Fermi level, and so lies several eV lower, so it's the distances between the lines here, the substrate's included, that compare with one. A shift is this line less the other, so that a positive one is a higher binding energy. Its initial-state part is the change in the depth of the shell's Kohn–Sham level without a hole, and its final-state part is the rest, which is negative where the hole is better screened. Satellites, multiplets and vibrations are left out.", "method": "Plane-wave PAW DFT in VASP 6.6.1, in r²SCAN, HSE06 and PBEsol, all on that one structure, with a cutoff of 450 eV, real-space projectors, Gaussian smearing of 0.05 eV, the Γ point, and the Coulomb kernel cut off across the vacuum. The PAW files are Mg_GW, O, Si_GW, C, H and Cl_GW. Each energy is the difference of two self-consistent total energies, with and without the hole (ΔSCF). The hole is spherical and has no spin, and the rest of the core is frozen. The runs have no spin. The electron leaves the slab. Our own classical correction turns the thin slab, with a hole in every cell, into a thick solid with one hole. It treats the hole as a charge in a layered dielectric (after Komsa and Pasquarello, Phys. Rev. Lett. 110, 095505, 2013), whose permittivity is the slab's own answer to a field in r²SCAN. With a hole the bands' fillings are held, with few or no empty bands, so VASP's warnings of too few bands and of their order are expected. The energy is minimised until a step gains under 3 meV, or for at most 16 steps (twice, if those still gain over 30), in PBEsol from the ground state's orbitals, and then in each other functional from the last one's. That aims at the state which grows out of the ground state, though where the hole pulls an empty level down, electrons can drift into it. Charges are Bader's, from critic2, and count the hole's own. They're only a rough guide to a shift, since a hole makes its atom's basin swell, and the border between two atoms of one element moves easily. So a species' gain of Bader electrons overstates what the hole draws from the slab, most of all where its atom is bonded to the surface. A bond here is a distance within about 0.4 Å of the sum of two covalent radii. For H that is 0.3 Å, so a line's fragment may be named without an H that bridges to the surface.", "scale": "The calculation gives only differences, so each functional is made to match one measured line of each element, which no shift depends on: Si 2p3/2 at 107.1 eV in SiH4 gas (our estimate from the 107.3 eV that Ozaki et al., 2016 give for Si 2p, which we take for the doublet's centre); Cl 2p3/2 at 207.39 eV in HCl gas (as given by Beach, 1985); C 1s at 290.84 eV in CH4 gas (as given by Wang and Chong, 2025); Mg 2p3/2 at 49.5 eV from the Fermi level in magnesium (as given by the X-Ray Data Booklet), with HSE06 made to match r²SCAN on MgCp2 gas instead; O 1s at 539.9 eV in H2O gas (as given by Ozaki et al., 2016). ", "known_errors": "Our lab check was on OH, water and small molecules on oxides, half of them on TiO₂. r²SCAN missed 14 measured shifts between two lines of one element in one sample by 0.30 eV on average, or 11% of their mean size (HSE06 by 0.31 eV and PBEsol by 0.29 eV), and by 1.1 at most, and had the right sign in 14 of the 14 of 0.2 eV or more. It missed 4 distances between lines of unlike elements by 0.34 eV on average, or 0.16% (HSE06 by 0.26 eV and PBEsol by 0.53 eV), and by 0.5 at most. That met our own marks. It had no case like this one, with such a species on this sort of substrate, so these values' errors may be larger. The scale of Mg is set in a metallic crystal, and carries over to other materials less well. On such scales r²SCAN's binding energies of gases were off from measurements by -0.1 to +0.1 eV for Sn, -1.2 to -0.3 eV for Ti, -1.1 to -0.3 eV for Cr, +0.3 to +0.4 eV for Fe and +0.2 to +0.9 eV for Co (at most 0.3%), and no other element was tested. A distance between such a line and another element's has that error too, and shifts between like compounds should be surer. On the molecules by which we chose the PAW files, r²SCAN's shifts differed on average from those of all-electron PySCF, whose whole core relaxes, by 0.18 eV for Si (7%; 6 molecules; 0.11 eV in the final-state part alone), 0.09 eV for Cl (3%; 7 molecules; 0.03 eV in the final-state part alone), 0.05 eV for C (1%; 10 molecules; 0.03 eV in the final-state part alone), 0.29 eV for Mg (12%; 4 molecules; 0.07 eV in the final-state part alone) and 0.03 eV for O (2%; 8 molecules; 0.05 eV in the final-state part alone). In tests on a few insulators and semiconductors, a line moved by 0.03 eV on average and 0.16 at most with the holes twice as far apart, at the same coverage (21 holes, in PBEsol); by 0.03 eV on average and 0.10 at most with a thicker slab (9 holes, in PBEsol); by 0.01 eV on average and 0.08 at most with a finer k-mesh (15 holes, in PBEsol); by 0.03 eV on average and 0.13 at most with a cutoff of 600 eV and exact projectors (9 holes, in r²SCAN). Between our thin slabs of one compound, the distance of the substrate's own lines from each other varies by up to about 0.4 eV (0.7 in SrTiO₃). No shift of a surface species from a free molecule was checked against measurements, and such a one also has the error of the face's vacuum level. The lines are for this coverage, and include the field of the species in the other cells. In three PBEsol tests outside metals, a quarter of the coverage moved a line by 0.14 to 0.37 eV, or 14 to 27% of the species' change to the vacuum level. A line also depends on its structure: bonds 0.02 Å shorter moved one molecule's Hf 4f by 0.22 eV.", "substrate": {"about": "Its own lines are of a hole on one atom near the clean slab's middle, which is only 2 Å under its outermost atoms, moved by their initial-state shifts to the mean of that element's atoms there.", "binding_energy_eV": {"Mg 2p3/2": {"r²SCAN": 53.14, "HSE06": 53.14, "PBEsol": 53.01}, "O 1s": {"r²SCAN": 533.87, "HSE06": 533.69, "PBEsol": 534.04}}, "electronic_permittivity_in_the_slab's_middle_in_r²SCAN": 3.1, "change_of_the_vacuum_level_from_the_clean_face's_in_r²SCAN_eV": 0.74}, "lines": [{"line": "Si 2p3/2", "atom": "Si1", "which_is": "Si in C3H9Si, bonded to 3 C, and to O of the surface", "atoms_like_it_with_itself": 1, "bond_lengths_ang": {"C": [1.86, 1.87, 1.87], "surface O": [1.69]}, "height_over_the_clean_face's_outermost_heavy_atom_ang": 2.2, "binding_energy_eV": {"r²SCAN": 105.55, "HSE06": 105.52, "PBEsol": 105.51}, "shifts": [{"from": "free SiMe3Cl's Si bonded to 3 C and Cl", "eV": {"r²SCAN": -1.36, "HSE06": -1.42, "PBEsol": -1.38}, "initial-state_part_in_r²SCAN_eV": -0.5, "final-state_part_in_r²SCAN_eV": -0.86}], "in_r²SCAN": {"bader_charge_without_and_with_the_hole_e": [2.88, 2.17], "species'_gain_of_bader_electrons_with_the_hole": 0.27, "correction_for_the_hole's_images_already_included_eV": 2.21}}, {"line": "Cl 2p3/2", "atom": "Cl2", "which_is": "Cl, bonded to Mg of the surface", "atoms_like_it_with_itself": 1, "bond_lengths_ang": {"surface Mg": [2.39]}, "height_over_the_clean_face's_outermost_heavy_atom_ang": 2.6, "binding_energy_eV": {"r²SCAN": 201.14, "HSE06": 201.05, "PBEsol": 201.26}, "shifts": [{"from": "free SiMe3Cl's Cl bonded to Si", "eV": {"r²SCAN": -4.18, "HSE06": -4.25, "PBEsol": -4.06}, "initial-state_part_in_r²SCAN_eV": -3.14, "final-state_part_in_r²SCAN_eV": -1.04}], "in_r²SCAN": {"bader_charge_without_and_with_the_hole_e": [-0.87, -0.01], "species'_gain_of_bader_electrons_with_the_hole": 0.11, "correction_for_the_hole's_images_already_included_eV": 2.23}}, {"line": "C 1s", "atom": "C3", "which_is": "C in C3H9Si, bonded to 3 H and Si", "atoms_like_it_with_itself": 3, "bond_lengths_ang": {"H": [1.09, 1.09, 1.1], "Si": [1.86]}, "height_over_the_clean_face's_outermost_heavy_atom_ang": 3.0, "binding_energy_eV": {"r²SCAN": 288.69, "HSE06": 288.67, "PBEsol": 288.72}, "shifts": [{"from": "free SiMe3Cl's C bonded to 3 H and Si", "eV": {"r²SCAN": -1.45, "HSE06": -1.49, "PBEsol": -1.48}, "initial-state_part_in_r²SCAN_eV": -0.47, "final-state_part_in_r²SCAN_eV": -0.98}], "in_r²SCAN": {"bader_charge_without_and_with_the_hole_e": [-0.78, -1.45], "species'_gain_of_bader_electrons_with_the_hole": 0.11, "range_of_the_like_atoms'_initial-state_shifts_from_this_one_eV": [-0.07, 0.25], "correction_for_the_hole's_images_already_included_eV": 2.28}}, {"line": "Mg 2p3/2", "atom": "Mg4", "which_is": "surface Mg bonded to 5 O, and to Cl of the species", "atoms_like_it_with_itself": 1, "bond_lengths_ang": {"O": [2.13, 2.14, 2.17, 2.19, 2.4], "species Cl": [2.39]}, "height_over_the_clean_face's_outermost_heavy_atom_ang": 0.3, "binding_energy_eV": {"r²SCAN": 53.41, "HSE06": 53.45, "PBEsol": 53.27}, "shifts": [{"from": "the substrate's own line", "eV": {"r²SCAN": 0.26, "HSE06": 0.31, "PBEsol": 0.26}, "initial-state_part_in_r²SCAN_eV": 0.07, "final-state_part_in_r²SCAN_eV": 0.19}], "in_r²SCAN": {"bader_charge_without_and_with_the_hole_e": [1.68, 2.25], "correction_for_the_hole's_images_already_included_eV": 2.0}}, {"line": "O 1s", "atom": "O5", "which_is": "surface O bonded to 4 Mg, and to Si of the species", "atoms_like_it_with_itself": 1, "bond_lengths_ang": {"Mg": [2.26, 2.27, 2.28, 2.31], "species Si": [1.69]}, "height_over_the_clean_face's_outermost_heavy_atom_ang": 0.5, "binding_energy_eV": {"r²SCAN": 535.87, "HSE06": 535.73, "PBEsol": 535.91}, "shifts": [{"from": "the substrate's own line", "eV": {"r²SCAN": 2.0, "HSE06": 2.03, "PBEsol": 1.87}, "initial-state_part_in_r²SCAN_eV": 2.06, "final-state_part_in_r²SCAN_eV": -0.06}], "in_r²SCAN": {"bader_charge_without_and_with_the_hole_e": [-1.7, -0.99], "correction_for_the_hole's_images_already_included_eV": 2.06}}, {"line": "Mg 2p3/2", "atom": "Mg6", "which_is": "surface Mg bonded to 5 O", "atoms_like_it_with_itself": 1, "bond_lengths_ang": {"O": [2.01, 2.05, 2.06, 2.07, 2.07]}, "height_over_the_clean_face's_outermost_heavy_atom_ang": -2.2, "binding_energy_eV": {"r²SCAN": 53.65, "HSE06": 53.67, "PBEsol": 53.49}, "shifts": [{"from": "the substrate's own line", "eV": {"r²SCAN": 0.51, "HSE06": 0.52, "PBEsol": 0.49}, "initial-state_part_in_r²SCAN_eV": 0.53, "final-state_part_in_r²SCAN_eV": -0.02}], "in_r²SCAN": {"bader_charge_without_and_with_the_hole_e": [1.66, 2.26], "correction_for_the_hole's_images_already_included_eV": 1.83}}], "agreement_of_the_functionals": {"shifts_whose_sign_they_agree_on": 6, "shifts_whose_sign_they_disagree_on": 0, "their_mean_span": "0.09 eV, or 5% of the shifts' mean size"}, "clean_face's_top_atoms'_binding_energies_in_r²SCAN_eV": ["O bonded to 5 Mg, 0.0 Å deep: 533.71", "Mg bonded to 5 O, 0.0 Å deep: 53.87"], "structure": {"about": "In Å, with z along the outward normal. The atoms with lines are numbered, and the rest of the species and the slab's nearest atoms follow.", "cell_ang": [[11.866, 0.0, 0.0], [0.0, 11.866, 0.0], [0.0, 0.0, 19.0]], "atoms": ["Si1 0.00 0.00 0.00", "Cl2 -1.60 4.16 0.43", "C3 -1.68 0.18 0.78", "Mg4 -1.66 4.41 -1.94", "O5 -0.16 -0.07 -1.68", "Mg6 -0.17 -0.05 -4.43", "C 1.03 1.47 0.51", "H 2.05 1.50 0.11", "H 0.51 2.41 0.32", "H 1.15 1.40 1.60", "C 0.83 -1.57 0.60", "H 0.94 -1.50 1.68", "H 0.27 -2.47 0.37", "H 1.85 -1.70 0.22", "H -2.13 1.15 0.56", "H -2.39 -0.60 0.49", "H -1.57 0.13 1.87", "O -0.17 -0.06 -6.45", "O -1.63 1.39 -4.29", "O 1.30 1.39 -4.30", "O -1.62 -1.52 -4.29", "O 1.29 -1.52 -4.29", "O -3.16 5.89 -2.24", "O -0.15 5.89 -2.24", "O -3.18 2.90 -2.26", "O -0.15 2.85 -2.25", "Mg 1.38 -1.62 -2.22", "Mg -1.73 -1.61 -2.23", "Mg 1.39 1.51 -2.22", "Mg -1.73 1.53 -2.21", "O -1.65 4.38 -4.34", "O -0.18 -3.00 -2.21", "O 2.82 2.92 -2.22", "O -3.11 -0.07 -2.21", "Mg 1.31 1.42 -6.41", "Mg -1.65 -1.54 -6.41", "Mg -1.65 1.42 -6.41", "Mg 1.31 -1.54 -6.41", "O 2.78 -0.06 -2.20", "Mg -1.66 7.32 -2.23", "O 2.81 -3.04 -2.21"]}, "run_times": ["the ground state of a slab in VASP, in PBEsol and then r²SCAN and then HSE06, with its answer to a field (110 atoms): 718 s on 16 vCPUs (Intel Xeon).", "a core hole of a slab in VASP, in PBEsol and then r²SCAN and then HSE06, 6 runs (110 atoms): 255 to 543 s each on 16 vCPUs (AMD EPYC, Intel Xeon)."]}